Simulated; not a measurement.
{"step": "cyclo[CH(O)CH2CH2CHCHCH]* → chd* + O*", "abbreviations": {"chd": "1,3-cyclohexadiene, C6H8"}, "face": "W(110)", "about": "Part of a network of reactions for the thermal atomic layer deposition of W on itself. The slab was cut from the crystal at rev-vdW-DF2's lattice (a = 3.172 Å), and is 6.7 Å thick, with its lowest 50% of atoms held. In rev-vdW-DF2's tests of this slab with Cl, CO and an adatom, a finer k-mesh than the energies' moved an energy of adsorption by up to 0.04 eV (2.1%), a wider cell (where the site was the same) by 0.010 eV (0.5%), and more held layers by 0.02 eV (0.8%), where the percentages are of those energies' mean size.", "method": "Plane-wave PAW DFT in our DFT code. rev-vdW-DF2 made the structures and vibrations, from starts that learned potentials proposed, and r²SCAN+rVV10, optB88-vdW and RPBE are single points on those structures. optB88-vdW is close kin to rev-vdW-DF2, so their agreement shows little, and RPBE has no dispersion, so it binds large fragments too weakly. A star marks what is adsorbed. Each fragment is alone in its cell on a clean face, where a film that grows is crowded and rough. Energies are electronic, with no zero-point energy unless they say so. The slab is W64, with its lowest 32 atoms held, in a cell of 1.14 nm² by 25 Å, with a dipole correction. Its k-mesh is 3×3 for structures and 3×3 for energies, which are extrapolated from a Gaussian smearing of 0.2 eV. Each energy had a search for lower electronic states. rev-vdW-DF2's also tested for a magnet, and the other methods have spin only where it found one. Wavenumbers are with the slab held still, so by the reduced mass the stretch of a bond to one of its atoms is too low, by up to about half where that atom is much the lighter. Reactants and products are each at their lowest found, and apart, from runs that aren't among those timed here. Atoms count as bonded within 1.22 times the sum of their covalent radii plus 0.1 Å, and hollows of different stacking aren't told apart.", "search": "The learned potential PET-MAD began 18 scans and 40 guesses with the bonds half made, and refined the lowest, which it also tried at 24 other places. Another learned potential climbed from 32 copies of the lowest tops. DFT tried 4 of the lowest paths, and a lower one may exist. Moves between sites and conformers are taken to be faster than the step. One calculator jumped between all these structures, which is the likely cause of any warning on its trajectory's energy.", "known_errors": ["Against 15 barriers of small molecules on Ru, Rh, Ir and NiAl, derived from measurements (three are those of functionals that match molecular beams, one of them RPBE), the mean absolute error was 0.41 eV (46% of the mean size) in rev-vdW-DF2, 0.50 (55%) in r²SCAN+rVV10, 0.35 (39%) in optB88-vdW and 0.16 (18%) in RPBE. On average rev-vdW-DF2 put the 7 from the gas 0.56 eV (77%) too low, the 5 splittings on the surface 0.29 eV (31%) too low and the 3 recombinations 0.28 eV (22%) too high. In rev-vdW-DF2, 29 differences between them of over 0.2 eV (0.87 on average) were 58% off, and 86% had the right sign. So rev-vdW-DF2 missed our pass mark (0.2 eV and 25%, with differences under 50% off and 85% right in sign). RPBE met it. Trends between faces are barely tested. No measured case had a halogen, a precursor or a large ligand, or was on Mo or a silicide.", "A random 162 steps were searched again on PET-MAD alone, about three times as hard and from another seed. In rev-vdW-DF2 its top was over 0.1 eV lower (about 14% of a typical barrier) in 24, and that much higher in 11. Only 10 of the lower ones were converged saddles that lead to the products, and those were at most 0.5 eV lower.", "As a test of the program alone, VASP made r²SCAN+rVV10 single points on the same structures for 1099 steps of smaller fragments without spin. Its barriers differed from our DFT code's by a mean 0.004 eV (0.6% of their mean size), and by at most 0.03."], "outcome": "The top is a saddle that was converged on DFT's forces, with a negative curvature along its mode. DFT relaxations from its two sides gave the structures before and after it. Those could stop at 0.05 eV/Å, so either may be a shelf and no true minimum.", "top_above_the_reactants_eV": {"rev-vdW-DF2": 0.28, "r²SCAN+rVV10": 0.31, "optB88-vdW": 0.27, "RPBE": 0.33, "range": "0.06 eV, 20% of their mean size (0.04 eV without RPBE)"}, "reaction_energy_eV": {"rev-vdW-DF2": -1.41, "r²SCAN+rVV10": -1.56, "optB88-vdW": -1.36, "RPBE": -1.36, "range": "0.20 eV, 14% of their mean size (0.20 eV without RPBE)", "signs": "agree"}, "rates": {"about": "By transition-state theory, at kT/h over the highest in free energy of the top and the two sides, with no tunnelling, diffusion or count of equivalent paths. Where two fragments meet, a constant is per site, and is to be multiplied by both coverages. The adsorbate's atoms vibrate harmonically on a rigid slab, with imaginary modes and those under 50 cm⁻¹ raised to that, which understates the entropy of what is loosely bound.", "°C": [200, 300, 400], "forward": {"rev-vdW-DF2_zero_point_change_to_the_top_eV": -0.07, "rev-vdW-DF2_prefactor_over_the_top_at_300_°C_per_s": "1.1e+13", "log10_rate_constant_per_s": {"rev-vdW-DF2": [10.7, 11.2, 11.5], "r²SCAN+rVV10": [10.4, 11.0, 11.3], "optB88-vdW": [10.8, 11.2, 11.6], "RPBE": [10.2, 10.7, 11.1], "range": [0.6, 0.5, 0.5], "range_without_RPBE": [0.4, 0.2, 0.3]}}, "backward": {"rev-vdW-DF2_zero_point_change_to_the_top_eV": 0.01, "rev-vdW-DF2_prefactor_over_the_top_at_300_°C_per_s": "5.5e+12", "log10_rate_constant_per_s": {"rev-vdW-DF2": [-5.4, -2.2, 0.0], "r²SCAN+rVV10": [-7.3, -3.8, -1.3], "optB88-vdW": [-4.7, -1.7, 0.5], "RPBE": [-5.4, -2.2, 0.0], "range": [2.6, 2.1, 1.8], "range_without_RPBE": [2.6, 2.1, 1.8]}}}, "in_rev-vdW-DF2": {"apart": {"cyclo[CH(O)CH2CH2CHCHCH]*": "O to 2 W; C to 1 W; C to 3 W; C to 2 W; H to 1 W", "chd*": "C to 2 W; C to 1 W (×3); C to 3 W; H to 1 W", "O*": "O to 3 W"}, "along_the_path": {"before": {"eV_against_the_top_on_the_structures_mesh": -0.09, "parting_O1–C2_Å": 1.5, "bonded": "O to 2 W; C to 1 W (×2); C to 3 W; H to 1 W"}, "top": {"eV_against_the_top_on_the_structures_mesh": 0.0, "parting_O1–C2_Å": 1.76, "bonded": "O to 3 W; C to 1 W; C to 2 W (×2); H to 1 W"}, "after": {"eV_against_the_top_on_the_structures_mesh": -0.88, "parting_O1–C2_Å": 3.05, "bonded": "O to 3 W; C to 3 W; H to 1 W (×2); C to 2 W"}}, "at_the_top": {"bonds_to_the_slab_Å": {"O1–W(s)": [2.05, 2.09, 2.42], "C4–W(s)": [2.26], "C6–W(s)": [2.29, 2.38], "H7–W(s)": [2.02], "C8–W(s)": [2.21, 2.66]}, "own_bonds_Å": {"O1–C2": 1.76, "C2–C4": 1.45, "C4–C6": 1.47, "C6–H7": 1.17, "C6–C8": 1.5, "C8–H9": 1.15, "C8–C10": 1.53, "C2–C13": 1.52, "C10–C13": 1.54}, "bader_charge_e": -1.61, "bader_charges_e": {"O1": -1.05, "C2": 0.18, "C4": -0.21, "C6": -0.37, "C8": -0.31, "C10": 0.06, "C13": 0.03}, "work_function_eV": {"clean": 5.02, "with_it": 4.09}, "d_band_centre_of_the_bonded_atoms_when_clean_eV": 0.0, "largest_move_of_a_slab_atom_Å": 0.15, "wavenumbers_cm-1": "359i 112 134 166 199 221 262 347 397 441 473 511 520 583 676 699 789 850 865 899 958 972 1016 1055 1095 1109 1137 1171 1182 1198 1260 1303 1313 1327 1341 1386 1424 2260 2453 2821 2892 2966 2969 3049 3066", "structure_Å": "O1 0.00 0.00 1.40; C2 -1.00 -0.18 2.83; H3 -0.25 -0.68 3.45; C4 -2.07 -1.04 2.36; H5 -2.19 -2.03 2.81; C6 -3.26 -0.39 1.78; H7 -4.21 -1.05 1.97; C8 -3.53 1.07 1.99; H9 -4.66 1.21 2.15; C10 -2.82 1.61 3.23; H11 -3.30 1.19 4.13; H12 -2.92 2.71 3.29; C13 -1.32 1.25 3.25; H14 -0.91 1.42 4.25; H15 -0.78 1.95 2.57; W(s) -1.71 -1.14 0.14; W(s) 1.12 -1.13 0.06; W(s) 0.14 1.52 0.03; W(s) -4.45 -1.13 -0.03; W(s) -5.34 1.55 0.09; W(s) -2.65 1.55 0.02"}}, "run_times": ["a search for a fragment's poses with the learned potential PET-MAD (79 atoms): 658 s on 16 vCPUs (Intel Xeon).", "a search for a step's saddles with the learned potential PET-MAD (79 atoms): 806 s on 16 vCPUs (AMD EPYC).", "rev-vdW-DF2 search for a saddle and its ends in our DFT code, with the learned potential PET-MAD choosing the steps, 2 runs (79 atoms): 1,174 to 1,395 s each on 16 vCPUs (AMD EPYC).", "rev-vdW-DF2 relaxation of a slab in our DFT code (64 atoms): 78 s on 16 vCPUs (Intel Xeon).", "rev-vdW-DF2 single point on a slab in our DFT code, with a search for lower electronic states, 3 runs (64 to 79 atoms): 122 to 661 s each on 16 vCPUs (AMD EPYC, Intel Xeon).", "r²SCAN+rVV10 single point on a slab in our DFT code, with a search for lower electronic states, 2 runs (64 to 79 atoms): 124 to 151 s each on 16 vCPUs (AMD EPYC).", "optB88-vdW single point on a slab in our DFT code, with a search for lower electronic states, 2 runs (64 to 79 atoms): 45 to 256 s each on 16 vCPUs (AMD EPYC, Intel Xeon).", "RPBE single point on a slab in our DFT code, with a search for lower electronic states, 2 runs (64 to 79 atoms): 29 to 79 s each on 16 vCPUs (AMD EPYC, Intel Xeon).", "searches for saddles and their ends with a learned potential, and not DFT (79 atoms): 10 s on one shared H100.", "rev-vdW-DF2 force constants of an adsorbate by finite differences in our DFT code, 3 runs (79 atoms): 1,349 to 3,383 s each on 16 vCPUs (AMD EPYC, Intel Xeon)."]}